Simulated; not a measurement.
{"material": "amorphous As₁₀Te₉₀", "family": "selector and phase-change alloys", "design": {"base": "Te", "second": "As", "second_percent": 10, "third": null, "third_percent": 0, "fourth": null, "fourth_percent": 0}, "nominal_atomic_percent": {"As": 10.0, "Te": 90.0}, "method": "One cell of this glass. A learned potential (a NEP) made a melt of about 100 atoms at 1400 K. The DFT code then cooled it on r²SCAN+rVV10's own forces, from 1200 to 300 K at 14 K/ps under 0.3 GPa, at Γ, with large-core PAW datasets, a cutoff of 300 eV, a smearing of 0.15 eV, steps of 12 fs and a loose convergence of the electrons. It then relaxed the atoms and the volume at 0 K, with its usual datasets. One cell's values scatter about the glass's. The load was chosen to bring six trial glasses near their measured densities when a learned potential cooled them. So fast a quench leaves more disorder than a real glass has, and the composition may really crystallise or unmix. The DFT code calculated the cells in r²SCAN+rVV10 at Γ, without spin. A cell counts as relaxed if no force is over 0.15 eV/Å. A learned potential proposes how the ions follow a strain or a field, and directions in which it slides are pinned. That can leave one cell's modulus a fifth too high. The moduli are Voigt's averages, an upper bound. Neighbours are counted within 0.4 Å of the sum of their covalent radii but not across four-membered rings, and their means are over the atoms. The mean bond length averages each kind of bond's median. The formation energy is from the elements' crystals, in the same build and at the same cutoff but on their own k-meshes, with no correction. The electrons' responses are plain r²SCAN's. ε∞ and the Born charges are by perturbation theory, on a shifted 2×2×2 mesh. The spectrum is the DFT code's, of independent electrons on a 2×2×2 mesh, with the empty bands raised by HSE06's shift. Tauc's line is fitted where α is 100,000 to 400,000 per cm. The index is at 1550 nm, from that spectrum alone. The index leaves out the defects' absorption, below the Tauc gap or under 0.25 eV in r²SCAN. A nearly gapless cell's index can be a fifth from the others'.", "check_against_measurements": "None of these values has been checked against measurements.", "atoms_in_the_cell": {"As": 10, "Te": 90}, "density_g_per_cm3": 5.493, "youngs_modulus_gpa": null, "mean_coordination": 2.22, "mean_bond_length_angstrom": 2.76, "formation_energy_ev_per_atom": 0.115, "static_dielectric_constant": 24.643, "refractive_index": 4.141, "tauc_gap_ev": 0.805, "bulk_modulus_gpa": null, "shear_modulus_gpa": null, "electronic_dielectric_constant": 15.268, "hse06_gap_between_levels_at_gamma_ev": 1.069, "failures": [], "structure_relaxed_by_dft": {"cubic_cell_side_angstrom": 15.464, "positions_angstrom": {"As": [[12.652, 12.526, 0.713], [9.919, 8.283, 13.595], [5.503, 11.316, 12.197], [10.743, 3.642, 14.23], [8.48, 3.238, 13.281], [12.465, 8.383, 1.562], [8.162, 14.837, 12.051], [2.378, 13.133, 14.129], [13.866, 5.94, 8.809], [15.403, 6.413, 13.198]], "Te": [[4.417, 7.264, 7.298], [15.198, 12.353, 10.703], [9.156, 11.224, 5.105], [2.269, 9.829, 12.434], [11.956, 4.54, 4.072], [14.001, 14.152, 14.599], [12.272, 2.852, 10.434], [2.74, 3.317, 1.122], [2.606, 6.042, 10.658], [13.586, 15.27, 7.912], [10.257, 7.726, 6.886], [6.875, 2.017, 4.918], [12.729, 11.3, 7.88], [13.016, 6.982, 4.898], [6.851, 2.234, 1.292], [8.921, 1.84, 11.108], [14.444, 6.146, 0.136], [10.857, 0.482, 8.297], [14.655, 3.053, 14.018], [11.422, 13.854, 13.017], [11.495, 3.343, 6.515], [14.817, 10.278, 6.319], [4.957, 4.296, 10.97], [2.849, 10.933, 1.667], [6.002, 11.939, 9.639], [13.257, 1.226, 12.45], [9.709, 14.536, 6.177], [4.646, 14.768, 7.491], [5.53, 15.258, 12.434], [3.024, 10.225, 8.966], [10.898, 1.592, 0.418], [3.515, 13.182, 3.233], [4.273, 1.048, 1.234], [13.999, 8.369, 12.093], [8.905, 9.987, 1.177], [5.405, 5.99, 4.553], [4.444, 1.255, 9.497], [2.74, 5.182, 8.012], [3.879, 0.904, 5.386], [15.099, 6.027, 6.457], [7.964, 8.804, 8.101], [0.048, 7.783, 9.783], [5.697, 8.091, 14.746], [15.033, 8.671, 1.208], [14.863, 3.72, 9.734], [6.176, 12.848, 3.613], [12.069, 9.458, 14.572], [0.174, 11.608, 13.371], [14.434, 11.881, 2.538], [7.472, 2.265, 7.589], [11.774, 11.615, 11.493], [8.402, 5.498, 11.84], [1.361, 6.109, 3.378], [6.025, 5.137, 1.889], [11.979, 8.838, 8.761], [10.055, 5.704, 0.3], [15.155, 2.446, 4.99], [8.776, 4.977, 2.588], [3.139, 4.39, 4.656], [8.293, 13.524, 9.734], [7.663, 12.073, 13.483], [5.152, 4.756, 13.654], [1.907, 0.716, 10.531], [1.14, 14.289, 0.698], [11.198, 14.098, 2.289], [2.121, 7.672, 14.06], [10.985, 6.502, 11.956], [14.034, 0.56, 3.263], [9.099, 4.523, 7.43], [9.362, 10.162, 11.768], [6.136, 10.287, 0.919], [0.685, 12.709, 6.142], [1.975, 0.137, 13.263], [13.595, 2.737, 1.138], [5.554, 13.713, 14.79], [6.216, 8.763, 12.061], [4.127, 8.931, 3.086], [9.147, 8.823, 3.667], [6.521, 11.242, 5.933], [13.448, 14.037, 5.48], [8.301, 0.4, 15.1], [2.062, 8.394, 4.912], [2.509, 3.824, 13.903], [3.212, 11.175, 6.355], [9.319, 0.805, 4.132], [8.872, 13.462, 1.003], [2.377, 12.739, 10.05], [12.177, 10.392, 3.272], [1.262, 0.862, 6.569], [6.62, 6.541, 8.976]]}}, "notes_on_the_results": {"why_null": "Values of youngs_modulus_gpa, bulk_modulus_gpa and shear_modulus_gpa that aren't known to be sound are left out."}, "run_times": ["melt and quench on a learned NEP in LAMMPS, and an anneal on PET-MAD-S 1.6, of which only 4 hot melts are used here, 6 runs (100 atoms): 594 to 821 s each on 4 vCPUs (Intel Xeon).", "r²SCAN+rVV10 dynamics in the DFT code, for one of a quench's four stages, 16 runs (100 atoms): 2,548 to 7,715 s each on 16 vCPUs (AMD EPYC, Intel Xeon).", "r²SCAN+rVV10 relaxation, 4 runs (100 atoms): 181 to 503 s each on 8 vCPUs (Intel Xeon).", "r²SCAN+rVV10 elastic constants in the DFT code, with the ions' moves proposed by the learned potential PET-MAD-S 1.6, 4 runs (100 atoms): 343 to 697 s each on 16 vCPUs (Intel Xeon).", "r²SCAN optical spectrum and HSE06 levels in the DFT code, 4 runs (100 atoms): 229 to 512 s each on 16 vCPUs (Intel Xeon).", "r²SCAN response to a field in the DFT code, 2 runs (100 atoms): 1,510 to 2,255 s each on 16 vCPUs (Intel Xeon).", "r²SCAN+rVV10 force constants in the DFT code, along moves proposed by the learned potential PET-MAD-S 1.6, 2 runs (100 atoms): 185 to 427 s each on 16 vCPUs (AMD EPYC, Intel Xeon)."]}